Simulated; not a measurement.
{"formula": "Sn5GeSe6", "space_group": "C2/m", "property": "orbital make-up of the electronic states", "method": {"name": "r²SCAN+rVV10, with Löwdin's projections of the states", "program": "our DFT code", "known_error": "In our tests on 61 crystals, our DFT code and VASP agreed within 0.05 eV on a centre and 1 point on a share nine times in ten, but another choice of orbitals often changes a share by 10 to 60% of itself, and typically moves a centre by 0.1 eV, or by 0.3 for an early metal's d and 0.7 for a metal's p."}, "notes": ["Our DFT code projects the states on free atoms' orbitals, made orthogonal by Löwdin's method, and our own script averages over energy, so counts and shares are approximate.", "A shell's centre is the mean energy of the middle 80% of its filled states, over all its element's atoms, and its marks are the means around their 10% and 90% points. Its count includes its share of the bonds, so a formally empty shell has one too.", "Energies are from the Fermi level, and states are counted down to −17 eV. A shell may have gaps between its marks, so its centre is a mean and needn't be a level. Weight in a distant band can pull a mark far out, and the centre too.", "Densities of states are of both spins, and are converged to about 5%, except beside narrow peaks and in dips. Those at the Fermi level are averaged over about 0.1 eV, so beside a steep edge they take in its tail.", "The rest of the states lies in shells that aren't named, such as most elements' outer s, or in no orbital, as between the atoms.", "These states are calculated without spin–orbit coupling, which would split Se 4p and Sn 5p.", "The remaining notes are on the crystal's structure and ground state.", "The ground state's two gaps alone don't show whether spin–orbit coupling has inverted the bands."], "caution": "The crystal's structure or ground state is in some doubt; see the notes after the results.", "structure": {"cell": {"a": 7.27, "b": 12.55, "c": 7.255, "beta": 109.38}, "sites": [["Sn", "2a", 0, 0, 0], ["Sn", "4g", 0, 0.3339, 0], ["Sn", "4h", 0, 0.1683, 0.5], ["Ge", "2d", 0, 0.5, 0.5], ["Se", "4i", 0.2599, 0, 0.7486], ["Se", "8j", 0.2416, 0.3389, 0.7418]], "relaxed_in": "r²SCAN+rVV10", "starting_structure": "a calculated one from the Alexandria database"}, "values": {"filled_shells": {"Sn 5s": {"electrons_per_atom": 1.9, "centre_eV": -6.41, "lower_mark_eV": -9.4, "upper_mark_eV": -1.3}, "Sn 5p": {"electrons_per_atom": 1.8, "centre_eV": null, "lower_mark_eV": null, "upper_mark_eV": -1.6}, "Ge 4s": {"electrons_per_atom": 1.9, "centre_eV": -7.71, "lower_mark_eV": -10.3, "upper_mark_eV": -1.8}, "Ge 4p": {"electrons_per_atom": 1.9, "centre_eV": null, "lower_mark_eV": null, "upper_mark_eV": -1.6}, "Se 4p": {"electrons_per_atom": 4.5, "centre_eV": -3.7, "lower_mark_eV": -7.2, "upper_mark_eV": -1.4}}, "states_at_the_fermi_level_per_eV_per_atom": 0.002, "mean_states_per_eV_per_atom_in_ranges_from_the_fermi_level": {"−1.5 to 0 eV": 0.32, "−0.3 to 0 eV": 0.023, "0 to 0.3 eV": 0.032, "0 to 1.5 eV": 0.39}, "shares_at_the_fermi_level_percent": {"Sn 5p": 46, "Se 4p": 17, "Ge 4p": 10, "Sn 5s": 9, "Ge 4s": 1, "the rest": 16}, "states_at_the_fermi_level_per_eV_per_atom_of_its_element": {"Sn 5s": 0.0, "Sn 5p": 0.002, "Ge 4s": 0.0, "Ge 4p": 0.002, "Se 4p": 0.001}}, "ground_state": {"method": "r²SCAN+rVV10", "program": "our DFT code", "energy_above_hull_meV_per_atom": 56, "magnetic_order": "none"}, "notes_on_the_results": {"notes": ["Part of Sn 5p lies far down, among the s bands, which pull its lower mark down to −13.3 eV, and can pull its centre too, which comes out at −4.84 eV, so neither is given as a value.", "Part of Ge 4p lies far down, among the s bands, which pull its lower mark down to −12.2 eV, and can pull its centre too, which comes out at −4.58 eV, so neither is given as a value.", "Within 1.5 eV of the Fermi level the density of states, per eV and atom and averaged over about 0.1 eV, is highest (0.70) at +1.25 eV. Within 1.5 eV of the Fermi level it is lowest (0.002) at the Fermi level.", "The remaining notes are on the crystal's structure and ground state.", "The ground state's bands, in r²SCAN+rVV10, touch or overlap only slightly, and that functional can close a real gap."]}, "run_times": {"this_property": ["Our DFT code, r²SCAN+rVV10 single point with density of states (12 atoms, 5×5×5 k-mesh, 1,210-point k-mesh for the density of states): 60 s on 16 vCPUs (AMD EPYC)."]}}